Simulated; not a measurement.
{"formula": "Ca2CrSbO6", "space_group": "P2_1/c", "property": "vacancy", "of": {"defect": "O vacancy", "site": ["O", "4e", 0.3403, 0.0266, 0.251], "charge": 0}, "method": {"name": "r²SCAN+U (U = 1 eV on Cr) supercell, relaxed in a fixed cell", "program": "dft", "known_error": ""}, "notes": ["It is in a ferromagnetic supercell of 80 atoms that repeats every 10.8 Å.", "With a U, the energy of elemental O has a shift that is fitted to measured formation enthalpies.", "In the compound the chemical potential of O is at most its element's, and wherever it is lower, the vacancy costs less by as much.", "Only the neutral defect was calculated, though in a crystal with a gap a charged one may cost less.", "An element's sites are numbered in the order in which the structure lists them.", "The values leave out spin–orbit coupling.", "The remaining notes are on the crystal's structure and ground state.", "In our tests on oxides, the gap in r²SCAN with a U missed measured ones by 0.5 eV on average, and was about as often too wide as too narrow.", "r²SCAN+U can choose the wrong magnetic order, or give one to a crystal that really has none."], "caution": "Some of these results are doubtful; see the notes after them.", "values": {"formation_energy_with_its_atom_put_in_its_element_eV": 4.63, "element_as": "O₂'s fitted energy", "change_of_net_moment_muB": 0.0}, "structure": {"cell": {"a": 5.404, "b": 5.518, "c": 9.386, "beta": 124.93}, "sites": [["Ca", "4e", 0.2376, 0.0485, 0.7493], ["Cr", "2a", 0, 0, 0], ["Sb", "2d", 0.5, 0, 0.5], ["O", "4e", 0.1593, 0.2044, 0.4542], ["O", "4e", 0.2506, 0.7074, 0.4528], ["O", "4e", 0.3403, 0.0266, 0.251]], "relaxed_in": "r²SCAN+U (U = 1 eV on Cr)", "starting_structure": "a calculated one from the Open Quantum Materials Database"}, "ground_state": {"method": "r²SCAN+U", "program": "dft", "energy_above_hull_meV_per_atom": 0, "magnetic_order": "ferromagnetic"}, "notes_on_the_results": {"notes": ["Of the sites that DFT relaxed, the cheapest is O3.", "Relaxing moves the nearest atoms: 1 Sb by 0.19 Å inwards; 1 Cr by 0.08 Å outwards; 1 Ca by 0.09 Å outwards.", "The crystal's gap in r²SCAN+U is 2.27 eV, and the vacancy leaves 1.0 electrons in it, about 0.4 eV above the valence band. Its empty levels lie down to about 0.2 eV under the conduction band, and further filled levels lie up to about 0.1 eV above the valence band.", "Taken as a simple anion's, the vacancy frees two electrons. A U can hold them on single atoms, so relaxations were started with them on chosen atoms, and with none chosen. In the lowest, no single atom with a U takes up much of them. Every start ended in that state. Other placements may be lower.", "A learned potential (PET-OMat) gave DFT its first guesses, and found no other low minimum by pushing the atoms around this vacancy. Also relaxed: O2, 0.04 eV higher (its largest move is Sb's 0.19 Å and its highest filled level lies about 0.4 eV above the valence band); O1, 0.05 eV higher (its largest move is Sb's 0.19 Å and its highest filled level lies about 0.5 eV above the valence band).", "The remaining notes are on the crystal's structure and ground state.", "The gap depends on the magnetic order: on the k-points of the final runs in r²SCAN+U, an order with opposed spins at +2.5 meV per Cr has a gap about 0.3 eV wider than the given order's."]}, "run_times": {"this_property": ["The learned potential PET-OMat, relaxations of a supercell with a vacancy (79 atoms, 3 defect positions): 70 s on 16 vCPUs (AMD EPYC).", "r²SCAN+U relaxation in a fixed cell, 10 runs (6 k-points, spin-polarised): from 48 s (80 atoms, 5 steps) to 75 s (79 atoms, 6 steps) on 16 vCPUs (AMD EPYC), summing to 11 min.", "r²SCAN+U single point (20 atoms, 24 k-points, spin-polarised): 20 s on 4 vCPUs (AMD EPYC).", "r²SCAN+U single point, 4 runs (spin-polarised): from 11 s (20 atoms, 64 k-points) to 78 s (79 atoms, 16 k-points) on 16 vCPUs (AMD EPYC), summing to 3.9 min.", "Together these used 4.3 vCPU-hours.", "Its runs, timed or not, include those on the perfect crystal, but not any shared ones behind its element's energy."]}}